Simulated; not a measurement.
{"series": "Al(CH3)2*, on the clean faces of conductors", "what_changes": "the face", "about": "These values are gathered from the members' own records, and the series may have further members that aren't given here. A pair of members is compared in the methods that have both. The methods disagree on it if two put it in opposite orders, each by more than any stated margin, and it's otherwise too close to tell if one is within that margin. Signs are counted likewise. A percentage is null where the mean size is within the margin. Agreement between methods doesn't show that they're right.", "quantities": [{"quantity": "the energy of Al(solid) + 2 CH4(g) → Al(CH3)2* + H2(g), in eV", "methods_and_checks": ["Plane-wave PAW DFT. rev-vdW-DF2 made the structures and vibrations, from starts that learned potentials proposed, and r²SCAN+rVV10, optB88-vdW and RPBE are single points on those structures. optB88-vdW is close kin to rev-vdW-DF2, so their agreement shows little, and RPBE has no dispersion, so it binds large fragments too weakly. A star marks what is adsorbed. Each fragment is alone in its cell on a clean face, where a film that grows is crowded and rough. Energies are electronic, with no zero-point energy unless they say so. Against 9 binding energies of H, O and small molecules on Ru, Rh and Ir, derived from measurements, the mean absolute error was 0.33 eV (29% of the mean size) in rev-vdW-DF2, 0.49 (43%) in r²SCAN+rVV10, 0.33 (29%) in optB88-vdW and 0.29 (25%) in RPBE. In rev-vdW-DF2, all of them were too strong. RPBE's error is mostly that of NH₃ and two alkanes, which it binds too weakly or not at all. In rev-vdW-DF2, 7 differences between them of over 0.2 eV (0.61 on average) were 25% off, and 100% had the right sign. So rev-vdW-DF2 missed our pass mark (0.2 eV and 25%, with differences under 50% off and 85% right in sign). Trends between faces are barely tested. No measured case had a halogen, a precursor or a large ligand, or was on Mo or a compound. In all 26 whole reactions that were checked against tabulated enthalpies (of metal halides, carbonyls and RuO₄), all four methods put the way from the gaseous precursor to the film too far uphill, by a mean 1.6 to 1.9 eV a molecule (47% to 57% of the mean size). Their spread doesn't show this error, and how it's shared among the steps is unknown."], "members": [{"member": "Al₃Sc(111)", "rev-vdW-DF2": 0.29, "r²SCAN+rVV10": 0.33, "optB88-vdW": 0.14, "RPBE": 0.91}, {"member": "Al₃Ta(110)", "rev-vdW-DF2": 0.68, "r²SCAN+rVV10": 0.72, "optB88-vdW": 0.55, "RPBE": 1.28}, {"member": "Al₃Ti(110)", "note": "In DFT 4 of its 6 starts didn't stay whole, and the lowest of those became Al(CH3)* + CH3*, so this minimum may be a high and short-lived one, whose energy is no guide to how strongly the face binds it.", "rev-vdW-DF2": 0.46, "r²SCAN+rVV10": 0.5, "optB88-vdW": 0.34, "RPBE": 1.04}, {"member": "Co(0001)", "rev-vdW-DF2": 0.09, "r²SCAN+rVV10": 0.08, "optB88-vdW": -0.05, "RPBE": 0.92}, {"member": "CoAl(110)", "note": "In DFT 3 of its 5 starts didn't stay whole, and the lowest of those became Al(CH3)* + CH3*, so this minimum may be a high and short-lived one, whose energy is no guide to how strongly the face binds it.", "rev-vdW-DF2": -0.07, "r²SCAN+rVV10": -0.03, "optB88-vdW": -0.21, "RPBE": 0.56}, {"member": "Cu(111)", "rev-vdW-DF2": 0.46, "r²SCAN+rVV10": 0.41, "optB88-vdW": 0.27, "RPBE": 1.1}, {"member": "D0₂₃-ZrAl₃(110)", "note": "In DFT 2 of its 5 starts didn't stay whole, and the lowest of those became Al(CH3)* + CH3*, so this minimum may be a high and short-lived one, whose energy is no guide to how strongly the face binds it.", "rev-vdW-DF2": 0.54, "r²SCAN+rVV10": 0.56, "optB88-vdW": 0.45, "RPBE": 1.11}, {"member": "IrAl(110)", "rev-vdW-DF2": -0.48, "r²SCAN+rVV10": -0.64, "optB88-vdW": -0.54, "RPBE": 0.26}, {"member": "Mo(110)", "note": "In DFT 2 of its 5 starts didn't stay whole, and the lowest of those became Al(CH3)* + CH3*, so this minimum may be a high and short-lived one, whose energy is no guide to how strongly the face binds it.", "rev-vdW-DF2": -0.16, "r²SCAN+rVV10": -0.2, "optB88-vdW": -0.27, "RPBE": 0.57}, {"member": "Mo(111)", "rev-vdW-DF2": -1.08, "r²SCAN+rVV10": -1.33, "optB88-vdW": -1.09, "RPBE": -0.2}, {"member": "Mo(321)", "rev-vdW-DF2": -0.84, "r²SCAN+rVV10": -0.97, "optB88-vdW": -0.91, "RPBE": -0.04}, {"member": "Ni(111)", "note": "In DFT 1 of its 5 starts didn't stay whole, and the lowest of those became Al(CH3)* + CH3*, so this minimum may be a high and short-lived one, whose energy is no guide to how strongly the face binds it.", "rev-vdW-DF2": -0.2, "r²SCAN+rVV10": -0.11, "optB88-vdW": -0.34, "RPBE": 0.68}, {"member": "NiAl(100)", "rev-vdW-DF2": 0.03, "r²SCAN+rVV10": 0.02, "optB88-vdW": -0.11, "RPBE": 0.59}, {"member": "NiAl(110)", "rev-vdW-DF2": 0.21, "r²SCAN+rVV10": 0.18, "optB88-vdW": 0.07, "RPBE": 0.82}, {"member": "Ni₂Al₃(10-11)", "rev-vdW-DF2": 0.44, "r²SCAN+rVV10": 0.41, "optB88-vdW": 0.3, "RPBE": 0.97}, {"member": "RhAl(110)", "rev-vdW-DF2": -0.13, "r²SCAN+rVV10": -0.23, "optB88-vdW": -0.2, "RPBE": 0.62}, {"member": "Ru(0001)", "note": "In DFT 4 of its 5 starts didn't stay whole, and the lowest of those became Al(CH3)* + CH3*, so this minimum may be a high and short-lived one, whose energy is no guide to how strongly the face binds it.", "rev-vdW-DF2": -0.47, "r²SCAN+rVV10": -0.57, "optB88-vdW": -0.55, "RPBE": 0.43}, {"member": "Ru(10-11)", "note": "In DFT 4 of its 5 starts didn't stay whole, and the lowest of those became Al(CH3)* + CH3*, so this minimum may be a high and short-lived one, whose energy is no guide to how strongly the face binds it.", "rev-vdW-DF2": -0.77, "r²SCAN+rVV10": -0.89, "optB88-vdW": -0.87, "RPBE": 0.08}, {"member": "Ru(10-15)", "note": "In DFT 3 of its 4 starts didn't stay whole, and the lowest of those became Al(CH3)* + CH3*, so this minimum may be a high and short-lived one, whose energy is no guide to how strongly the face binds it.", "rev-vdW-DF2": -1.41, "r²SCAN+rVV10": -1.65, "optB88-vdW": -1.41, "RPBE": -0.32}, {"member": "RuAl(100)", "rev-vdW-DF2": 0.85, "r²SCAN+rVV10": 0.88, "optB88-vdW": 0.69, "RPBE": 1.46}, {"member": "RuAl(110)", "note": "In DFT 3 of its 5 starts didn't stay whole, and the lowest of those became Al(CH3)* + CH3*, so this minimum may be a high and short-lived one, whose energy is no guide to how strongly the face binds it.", "rev-vdW-DF2": -0.46, "r²SCAN+rVV10": -0.57, "optB88-vdW": -0.54, "RPBE": 0.32}, {"member": "W(110)", "note": "In DFT 3 of its 6 starts didn't stay whole, and the lowest of those became Al(CH3)* + CH3*, so this minimum may be a high and short-lived one, whose energy is no guide to how strongly the face binds it.", "rev-vdW-DF2": -0.28, "r²SCAN+rVV10": -0.4, "optB88-vdW": -0.37, "RPBE": 0.43}, {"member": "γ-TiAl(110)", "note": "In DFT 5 of its 7 starts didn't stay whole, and the lowest of those became Al(CH3)* + CH3*, so this minimum may be a high and short-lived one, whose energy is no guide to how strongly the face binds it.", "rev-vdW-DF2": 0.55, "r²SCAN+rVV10": 0.59, "optB88-vdW": 0.42, "RPBE": 1.12}, {"member": "η₂-CuAl(001)", "rev-vdW-DF2": 0.48, "r²SCAN+rVV10": 0.51, "optB88-vdW": 0.32, "RPBE": 1.18}, {"member": "θ-CuAl₂(001)", "rev-vdW-DF2": 0.77, "r²SCAN+rVV10": 0.75, "optB88-vdW": 0.66, "RPBE": 1.39}, {"member": "θ-CuAl₂(101)", "rev-vdW-DF2": 0.56, "r²SCAN+rVV10": 0.55, "optB88-vdW": 0.37, "RPBE": 1.06}], "agreement": {"margin": 0.05, "all methods but RPBE": {"on_each_member's_sign": {"agree": 23, "disagree": 0, "too_close_to_tell": 3}, "on_each_pair's_order": {"agree": 301, "disagree": 2, "too_close_to_tell": 22}}, "all methods": {"on_each_member's_sign": {"agree": 14, "disagree": 10, "too_close_to_tell": 2}, "on_each_pair's_order": {"agree": 288, "disagree": 10, "too_close_to_tell": 27}}, "r²SCAN+rVV10 against rev-vdW-DF2": {"on_each_member's_sign": {"agree": 24, "disagree": 0, "too_close_to_tell": 2}, "on_each_pair's_order": {"agree": 305, "disagree": 1, "too_close_to_tell": 19}, "mean_difference": -0.0446, "mean_absolute_difference_as_percent_of_the_mean_size": 14.9, "mean_absolute_difference_in_changes_between_members_as_percent_of_their_mean_size": 14.5}, "optB88-vdW against rev-vdW-DF2": {"on_each_member's_sign": {"agree": 24, "disagree": 0, "too_close_to_tell": 2}, "on_each_pair's_order": {"agree": 305, "disagree": 0, "too_close_to_tell": 20}, "mean_difference": -0.113, "mean_absolute_difference_as_percent_of_the_mean_size": 23.0, "mean_absolute_difference_in_changes_between_members_as_percent_of_their_mean_size": 7.8}, "RPBE against rev-vdW-DF2": {"on_each_member's_sign": {"agree": 15, "disagree": 9, "too_close_to_tell": 2}, "on_each_pair's_order": {"agree": 292, "disagree": 8, "too_close_to_tell": 25}, "mean_difference": 0.703, "mean_absolute_difference_as_percent_of_the_mean_size": 143.3, "mean_absolute_difference_in_changes_between_members_as_percent_of_their_mean_size": 23.3}}}]}